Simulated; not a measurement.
{"formula": "MnHfSe3", "space_group": "Ama2", "property": "Bader charges", "method": {"name": "r²SCAN+rVV10, with Bader's analysis of the density", "program": "our DFT code", "known_error": "In our tests on over 100 crystals, our DFT code's and VASP's mean charges of an element differed by 0.01 e in the median, and by about 0.3 e at most, in perchlorates, where our DFT code's match a calculation with all the electrons."}, "notes": ["Sites are numbered by element in the order of the structure's list, and are given only where an element's atoms differ by 0.05 e or more.", "A Bader charge is not an oxidation state: in a salt it's usually smaller, and in an alloy it also counts how the atoms share the space.", "Our own script averages the atoms' charges, and gives any maximum of the density on a bond between two like atoms of a non-metal or metalloid to those atoms.", "The values leave out spin–orbit coupling.", "The remaining notes are on the crystal's structure and ground state.", "Without a U, the gap in r²SCAN+rVV10 of a compound with moments on an open d shell can be several times too narrow.", "r²SCAN+rVV10 can choose the wrong magnetic order, or give one to a crystal that really has none."], "caution": "The crystal's structure or ground state is in some doubt; see the notes after the results.", "structure": {"cell": {"a": 3.803, "b": 19.097, "c": 6.582}, "sites": [["Mn", "4b", 0.25, 0.1529, 0], ["Hf", "4b", 0.25, 0.3433, 0.0416], ["Se", "4b", 0.25, 0.0911, 0.3515], ["Se", "4b", 0.25, 0.2494, 0.6852], ["Se", "4b", 0.25, 0.4188, 0.3517]], "relaxed_in": "r²SCAN+rVV10", "starting_structure": "a calculated one from the Alexandria database"}, "values": {"mean_charges_e": {"Mn": 1.15, "Hf": 2.05, "Se": -1.06}, "charges_of_unlike_sites_e": {"Se1": -1.01, "Se2": -1.23, "Se3": -0.95}, "mean_basin_volumes_Å3": {"Mn": 12.4, "Hf": 13.5, "Se": 31.2}}, "ground_state": {"method": "r²SCAN+rVV10", "program": "our DFT code", "energy_above_hull_meV_per_atom": 92, "magnetic_order": "antiferromagnetic"}, "notes_on_the_results": {"notes": ["The remaining notes are on the crystal's structure and ground state.", "The crystal's relaxation moved far from the starting structure.", "A non-collinear magnetic order, of which none was calculated, is likely to be lower.", "In its magnetic order, a distortion strains the crystal by up to 0.3% and shifts atoms by up to 0.03 Å, which is averaged out in the structure that is given."]}, "run_times": {"this_property": ["Our DFT code, r²SCAN+rVV10 single point with Bader charges (20 atoms, 100 k-points, spin-polarised): 91 s on 16 vCPUs (AMD EPYC)."]}}